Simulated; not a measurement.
{"formula": "Zn8Ga", "space_group": "I4/mmm", "property": "plasma frequency and Fermi velocity", "method": {"name": "r²SCAN", "program": "The DFT code and BoltzTraP2 26.3.1", "known_error": "In our tests on 28 metals, its plasma frequencies missed the measured ones by 13% in the median and were mostly too high, most of all in the magnets Fe and FeSn, at 1.7 and 2.6 times the measured."}, "notes": ["BoltzTraP2 interpolated the bands from 7017 irreducible k-points. The sums over the Fermi surface are at 300 K, without spin–orbit coupling. The plasma frequency is Drude's, unscreened. All electrons are taken to have one mean free path λ, which isn't calculated. Correlations that make electrons heavier are left out."], "values": {"plasma_frequency_eV": 10.41, "rms_fermi_velocity_1e5_m_per_s": 14.8, "resistivity_times_mean_free_path_1e-16_ohm_m2": 7.05, "lowest_plasma_frequency_eV": 10.32, "highest_plasma_frequency_eV": 10.6, "resistivity_times_mean_free_path_along_best_axis_1e-16_ohm_m2": 6.75, "resistivity_times_mean_free_path_along_worst_axis_1e-16_ohm_m2": 7.21}, "structure": {"cell": {"a": 8.253, "c": 3.877}, "sites": [["Zn", "8h", 0.3309, 0.3309, 0], ["Zn", "8i", 0.3355, 0, 0], ["Ga", "2a", 0, 0, 0]], "relaxed_in": "r²SCAN", "starting_structure": "a calculated one from the Alexandria database"}, "ground_state": {"method": "r²SCAN", "program": "dft", "energy_above_hull_meV_per_atom": 44, "magnetic_order": "none"}, "notes_on_the_results": {"notes": ["The plasma frequency is 10.32 eV in the ab plane and 10.60 along c, with a root mean square of 10.41. On their own k-mesh, these sums have 0.28 states per eV and atom at the Fermi level.", "The resistivity times λ is 7.21 × 10⁻¹⁶ Ω m² in the ab plane and 6.75 along c, with a harmonic mean of 7.05."]}, "run_times": {"this_property": ["r²SCAN single point with band energies, 2 runs (9 atoms, 320 k-points): 11 s (bands at 78 k-points) and 16 s (bands at 159 k-points) on 4 vCPUs (AMD EPYC).", "r²SCAN single point with band energies, 20 runs (9 atoms, 320 k-points): from 11 s (bands at 499 k-points) to 21 s (bands at 806 k-points) on 16 vCPUs (AMD EPYC), summing to 4.9 min.", "BoltzTraP2, band interpolation and Boltzmann transport, 5 runs (9 atoms, 8 bands): from 11 s (78 irreducible k-points) to 49 s (2,418 irreducible k-points) on 4 vCPUs (AMD EPYC), summing to 1.7 min.", "BoltzTraP2, band interpolation and Boltzmann transport (9 atoms, 8 bands, 7,017 irreducible k-points): 5.9 min on 32 vCPUs (AMD EPYC).", "Together these used 4.6 vCPU-hours."]}}